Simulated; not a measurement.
{"formula": "BAs", "space_group": "F-43m", "property": "the electronic and static permittivities, Born charges and optical vibrations at Γ", "method": {"name": "the dielectric response, starting from the crystal as relaxed in r²SCAN+rVV10", "program": "our DFT code", "run_in": "r²SCAN+rVV10", "as_run": ["Our DFT code calculated the response to a field by perturbation theory in r²SCAN, and the vibrations at Γ from displacements in r²SCAN+rVV10, for the relaxed crystal."], "by_quantity": ["birefringence: r²SCAN, of the electrons alone, at long wavelengths; in size", "electronic permittivity: r²SCAN", "refractive index: r²SCAN, of the electrons alone, at long wavelengths"], "in_general": "Perturbation theory gives the electronic permittivity and, except in most magnets, the Born charges. Where it can't take the ground state's functional, another stands in. Harmonic vibrations give the ions' part. Against measurements, r²SCAN's electronic permittivity was typically 5% off (HSE06's 2%), at worst 31% high or 66% low, and the top frequency 3%. Across 120 crystals, r²SCAN's static permittivity was typically 4% off below 20, and 21% above. Our DFT code gives the electrons' response and force constants. A repeat uses VASP. Our own scripts take slopes where runs give only forces or Berry phases, impose symmetry and sum rules, find the modes, and apply Gonze and Lee's formulas."}, "notes": ["Our DFT code calculated the response to a field by perturbation theory in r²SCAN, and the vibrations at Γ from displacements in r²SCAN+rVV10, for the relaxed crystal."], "structure": {"cell": {"a": 4.775}, "sites": [["B", "4a", 0, 0, 0], ["As", "4c", 0.25, 0.25, 0.25]], "relaxed_in": "r²SCAN+rVV10", "starting_structure": "a measured one from the Crystallography Open Database"}, "values": {"electronic_permittivity": "9.3 (in r²SCAN)", "static_permittivity": 9.4, "refractive_index": "3.049 (in r²SCAN)", "birefringence": "0 (in r²SCAN)", "lowest_optical_vibration_at_Γ_in_cm⁻¹": 701, "highest_vibration_at_Γ_without_the_longitudinal_shift_in_cm⁻¹": 701, "highest_vibration_at_Γ_with_the_longitudinal_shift_in_cm⁻¹": 704}, "notes_on_the_results": {"notes": ["Electronic permittivity ε∞, with the ions held: 9.30. Well below the gap and above the vibrations, the mean gives a refractive index of 3.049.", "Born charges in e, as means over directions: B −0.39, As +0.39.", "Static permittivity, with the ions free and the cell held: 9.36. The ions' part comes from the vibration at 701 cm⁻¹, whose kinetic energy is 87% B and 13% As.", "Optical vibrations at Γ, without the longitudinal shift, in cm⁻¹: 701* (×3). Those marked * are infrared-active. With the field that a long polar wave brings, the highest frequency in any direction is 704 cm⁻¹."]}, "run_times": {"this_calculation": ["Our DFT code, r²SCAN+rVV10 finite-difference Γ-point phonons with their ground state (2 atoms, 7×7×7 k-mesh): 10 s on 4 vCPUs (Intel Xeon).", "Our DFT code, r²SCAN DFPT permittivity and Born charges with their ground state (2 atoms, 7×7×7 k-mesh, 8×8×8 k-mesh for the field's response in a reduced basis): 16 s on 4 vCPUs (Intel Xeon).", "Together these used 1.7 vCPU-minutes."]}}